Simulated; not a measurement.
{"formula": "Sr3Ir2In3", "space_group": "Cmcm", "property": "Bader charges", "method": {"name": "r²SCAN, with Bader's analysis of the density", "program": "our DFT code", "known_error": "In our tests on over 100 crystals, our DFT code's and VASP's mean charges of an element differed by 0.01 e in the median, and by about 0.3 e at most, in perchlorates, where our DFT code's match a calculation with all the electrons."}, "notes": ["Sites are numbered by element in the order of the structure's list, and are given only where an element's atoms differ by 0.05 e or more.", "A Bader charge is not an oxidation state: in a salt it's usually smaller, and in an alloy it also counts how the atoms share the space.", "Our own script averages the atoms' charges, and gives any maximum of the density on a bond between two like atoms of a non-metal or metalloid to those atoms.", "Electrons between the atoms, as in an electride, count as an atom's unless the density has a maximum there.", "The values leave out spin–orbit coupling."], "structure": {"cell": {"a": 4.49, "b": 11.657, "c": 16.677}, "sites": [["Sr", "4c", 0, 0.1445, 0.25], ["Sr", "8f", 0, 0.4378, 0.1063], ["Ir", "8f", 0, 0.2736, 0.6115], ["In", "4c", 0, 0.8455, 0.25], ["In", "8f", 0, 0.1577, 0.0358]], "relaxed_in": "r²SCAN", "starting_structure": "a calculated one from the Alexandria database"}, "values": {"mean_charges_e": {"Sr": 1.33, "Ir": -1.66, "In": -0.22}, "charges_of_unlike_sites_e": {"In1": -0.67, "In2": 0.0}, "mean_basin_volumes_Å3": {"Sr": 20.9, "Ir": 32.9, "In": 29.9}}, "ground_state": {"method": "r²SCAN", "program": "our DFT code", "energy_above_hull_meV_per_atom": 46, "magnetic_order": "none"}, "run_times": {"this_property": ["Our DFT code, r²SCAN single point with Bader charges (16 atoms, 216 k-points): 24 s on 16 vCPUs (AMD EPYC)."]}}